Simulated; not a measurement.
{"material": "perovskite SrTiO₃ with 1 Zr for Ti in 4 formula units, as a (001) film at −2% biaxial strain", "wanted": "its permittivity, soft modes and gap, as a capacitor's dielectric", "series": ["perovskite SrTiO₃ with 1 Zr for Ti in 4 formula units, as a (001) film under biaxial strain: the strain changes", "perovskite SrTiO₃ with 1 Zr for Ti in 4 formula units, as a (hkl) film at −2% biaxial strain: the film's plane changes", "perovskite SrTiO₃ with 1 M for Ti in 4 formula units, as a (001) film at −2% biaxial strain: M changes"], "method": "Plane-wave PAW DFT in VASP 6.6.1 (a patched build, r10), at 0 K and without spin, in a neutral periodic cell, Sr₄Ti₃ZrO₁₂. It has a cutoff of 600 eV, mostly the GW potentials, a correction for Pulay stress, and 16 k-points, moved a quarter of a step off Γ. The learned potential PET-MAD searched for distortions from 33 shaken starts, and PBEsol relaxed its lowest minimum. Each functional relaxed the atoms and the lattice itself, and went on downhill wherever a vibration at Γ was unstable, alone or with a strain, whose stiffness was taken from the learned potential. So only distortions with this cell's period were tried. The film is a bulk cell with no surfaces, which can stretch and shear out of its plane. Its strain is counted from the stress-free cell's lattice in the same functional, made cubic at its own volume, and is positive in tension. Force constants are by central differences: along all 57 directions in PBEsol, and along the soft and polar ones (16 in r²SCAN+rVV10 and 14 in the LDA) in the others, with PBEsol's between the rest. Optical permittivities and Born charges are by perturbation theory, which VASP doesn't have for meta-GGAs. So each permittivity that is labelled r²SCAN+rVV10 has that functional's structure and forces, but PBEsol's optical part and Born charges on that structure. For fields of 1 MV/cm, the atoms are relaxed at fixed strain under the field's forces on their zero-field Born charges, with the symmetry that the field leaves. Gaps are on a finer mesh through Γ. A hybrid's is for the r²SCAN+rVV10 structure, as PBEsol's gap there plus the hybrid's change from it on a coarse mesh. The dielectric-dependent hybrid is PBE0 with its share of exact exchange set to 1 over PBEsol's mean optical permittivity there.", "definitions": "Permittivities are relative and at fixed strain, for one domain with classical ions at 0 K, and have no part from moving walls, hopping defects or carriers. a, b and c are the conventional axes of the ideal perovskite structure, as this cell deforms them. Where it shears them, values along a, b and c are along the three perpendicular directions that lie nearest to them. A mean is a third of the trace. A numerical range is for every force constant being 0.1 eV/Å² stiffer or softer, and a permittivity is given as over a value where a direction that carries a dipole is too flat to resolve. The permittivity between two fields is the change in electric displacement over the change in field, each applied to the relaxed cell. An axis's soft mode is the lowest transverse vibration that gives at least a tenth of the ions' permittivity along it, or else the one that gives most. Where several give about a tenth, a slight change in the forces can change which that is. Even with no strain, a film's plane can split equal vibrations, and so their share. A negative frequency is an imaginary one. A polar distortion is one that allows a polarisation which the ions on their ideal sites wouldn't, and may be only a dopant's off-centring. Shifts are from the nearest ideal sites, less the anions' mean shift. Their polarisation has no part from the electrons, and includes that of the atoms that move around a dopant or vacancy, which isn't ferroelectricity. Space groups hold within 0.012 Å, and coordinations are Hoppe's effective ones. A cell's framework is the bonds of the cations on Ti's sites, up to 1.3 times each one's mean length. The cell counts as its phase while it keeps most of the ideal framework's bonds, gains few others, and keeps roughly its shape, so it may be tilted, distorted, or rebuilt around a dopant.", "known_errors": ["Against measurements, where the first method is judged by marks that were set beforehand. In these checks alone, a cell with any polar distortion counts as having a 1/ε of 0, since none of the measured crystals is ferroelectric.", "1/ε of titanates and KTaO₃ at room temperature, in r²SCAN+rVV10, PBEsol and the LDA: 5 values are off by a mean 46%, 61% and 32%, or with signs −43%, −61% and −12% (mark 20%). That misses. Scored again afterwards, with each polar cell's own permittivity: 5 values are off by a mean 36%, 42% and 32%, or with signs −33%, −41% and −12%.", "1/ε of rutile, titanates and BaZrO₃ under 50 K, in r²SCAN+rVV10, PBEsol and the LDA: 6 values are off by a mean 32%, 49% and 31%, or with signs −27%, −49% and −2.7% (mark 20%). That misses.", "1/ε between undoped oxides or their axes, in r²SCAN+rVV10, PBEsol and the LDA: 20 changes are off by 23%, 24% and 26% of their mean size (mark 50%); the sign is right in 20, 20 and 20 of 20 (mark 80%). That passes. Scored again afterwards, with each polar cell's own permittivity: 20 changes are off by 24%, 26% and 26% of their mean size; the sign is right in 20, 19 and 20 of 20.", "1/ε with doping or alloying, in rutile, perovskites and MgO, where Al in rutile has only a sign, in r²SCAN+rVV10, PBEsol and the LDA: 7 changes are off by 132%, 122% and 136% of their mean size (mark 50%); the sign is right in 8, 5 and 7 of 10 (mark 80%). That misses. Scored again afterwards, with each polar cell's own permittivity: 7 changes are off by 62%, 72% and 63% of their mean size; the sign is right in 8, 6 and 7 of 10.", "Whether a crystal, alloy or strained film is ferroelectric when cold, in r²SCAN+rVV10, PBEsol and the LDA: it's right in 17, 15 and 17 of 19 (mark 80%). That passes.", "Anatase's soft mode under strain, with no measurement on strained rutile, in r²SCAN+rVV10, PBEsol and the LDA: 3 changes are off by 113%, 121% and 62% of their mean size (mark 50%); the sign is right in 3, 3 and 3 of 3 (mark 100%). That misses.", "SrTiO₃'s permittivity between ±1 MV/cm at room temperature, from a fit that is probably extrapolated, and which of two directions in rutile a field lowers more, in r²SCAN+rVV10, PBEsol and the LDA: 1 value is off by 39%, 54% and 17%, or with signs 39%, 54% and 17% (mark 30%); the sign is right in 1, 1 and 1 of 1 (mark 100%). That misses.", "Undoped oxides' soft modes at room temperature, in r²SCAN+rVV10, PBEsol and the LDA: 11 values are off by a mean 17%, 27% and 15%, or with signs −14%, −27% and −9% (mark 15%). That misses.", "Lattice constants from rutile to RuO₂, IrO₂ and SnO₂, in r²SCAN+rVV10, PBEsol and the LDA: 6 changes are off by 10%, 17% and 16% of their mean size (mark 20%); the sign is right in 6, 6 and 6 of 6 (mark 100%). That passes.", "Undoped oxides' lattice constants at room temperature, in r²SCAN+rVV10, PBEsol and the LDA: 12 values are off by a mean 0.2%, 0.3% and 1.2%, or with signs −0.2%, −0.3% and −1.2% (mark 0.5%). That passes.", "Undoped oxides' optical permittivity, which for the first method is PBEsol's on its structure, in r²SCAN+rVV10, PBEsol and the LDA: 7 values are off by a mean 15%, 16% and 15%, or with signs 15%, 16% and 15% (mark 10%). That misses.", "Undoped oxides' gaps, mostly optical ones, in HSE06, the dielectric-dependent hybrid, r²SCAN+rVV10, PBEsol and the LDA: 18 values are off by a mean 8%, 6%, 29%, 42% and 40%, or with signs −2.6%, 3.0%, −29%, −42% and −40% (mark 10%); 11 changes are off by 38%, 20%, 38%, 48% and 43% of their mean size (mark 50%); the sign is right in 10, 11, 10, 9 and 10 of 11 (mark 80%). That passes.", "Undoped SrTiO₃ is slightly ferroelectric here in r²SCAN+rVV10 and PBEsol, but not in the LDA, so a change that undoes this can raise its permittivity. The real crystal isn't polar even when cold, because of its ions' quantum motion, which is left out here.", "A ferroelectric cell's permittivity is that of one frozen domain. So a dopant or strain that makes it more polar can lower it here, and yet raise it at room temperature, by bringing the Curie point nearer. No such permittivity has a check against measurements.", "A finer k-mesh moved a soft mode's force constant by up to 0.1 eV/Å² in rutile, anatase and SrTiO₃, which is about 3% of a permittivity of 100, and 30% of one of 1,000. Equivalent axes can differ by as much. Four cases were repeated whole on finer meshes, which moved their gaps by under 1%.", "In the first 63 repeats in Quantum ESPRESSO, with other potentials, PBEsol's 1/ε differed by a median 3%. Soft crystals differed more: KTaO₃'s permittivity was about 330 here and 2,500 there, and BaO's 109 and 75.", "A doped cell is one arrangement, and not an average over them. So the arrangement, and the cell's shape, can decide the sign of a change, and of a trend with the share.", "The learned potential slightly favours polar forms. Of the first 135 cells that were searched again from another seed, two ended lower, by 1 and 4 meV per formula unit. "], "doubts": ["Some of these results are doubtful; see the notes after them."], "static_permittivity_normal_to_the_film": {"r²SCAN+rVV10": 40.7, "PBEsol": 42.5, "LDA": 41.7}, "static_permittivity_along_a_b_c": {"r²SCAN+rVV10": [106, 106, 40.7], "PBEsol": [147, 147, 42.5], "LDA": [92.2, 92.2, 41.7]}, "mean_static_permittivity": {"r²SCAN+rVV10": 84.6, "PBEsol": 112, "LDA": 75.4}, "optical_permittivity_along_a_b_c": {"PBEsol on the r²SCAN+rVV10 structure": [5.74, 5.74, 5.42], "PBEsol": [5.74, 5.74, 5.42], "LDA": [5.77, 5.77, 5.51]}, "normal to the film": {"static_permittivity's_numerical_range": {"r²SCAN+rVV10": [40.0, 41.6], "PBEsol": [41.6, 43.4], "LDA": [40.9, 42.5]}, "permittivity_between_fields_of_±1_MV_per_cm": {"r²SCAN+rVV10": 40.9, "PBEsol": 42.4, "LDA": 42.0}, "polarisation_gained_in_each_field_uC_per_cm2": {"r²SCAN+rVV10": [3.4, 3.66], "PBEsol": [3.55, 3.78], "LDA": [3.43, 3.83]}, "energy_stored_in_each_field_J_per_cm3": {"r²SCAN+rVV10": [1.68, 1.85], "PBEsol": [1.75, 1.91], "LDA": [1.68, 1.97]}}, "soft_mode_along_a_b_c_per_cm": {"r²SCAN+rVV10": [113, 113, 169], "PBEsol": [61, 61, 162], "LDA": [128, 128, 181]}, "its_share_of_the_ions'_permittivity": {"r²SCAN+rVV10": [0.14, 0.14, 0.41], "PBEsol": [0.11, 0.11, 0.46], "LDA": [0.52, 0.52, 0.27]}, "the_cell's_lowest_and_highest_optical_vibration_per_cm": {"PBEsol": [61, 828]}, "gap_eV": {"r²SCAN+rVV10": 2.52, "PBEsol": 2.14, "LDA": 2.17, "HSE06": 3.66, "dielectric-dependent hybrid": 3.73}, "dielectric-dependent_hybrid's_share_of_exact_exchange": 0.177, "space_group": {"r²SCAN+rVV10": "P4, with a polar distortion", "PBEsol": "P4, with a polar distortion", "LDA": "P4, with a polar distortion"}, "a_b_c_A": {"r²SCAN+rVV10": [3.874, 3.874, 4.047], "PBEsol": [3.868, 3.868, 4.04], "LDA": [3.83, 3.83, 4.003]}, "angles_deg": {"r²SCAN+rVV10": [90.0, 90.0, 90.0], "PBEsol": [90.0, 90.0, 90.0], "LDA": [90.0, 90.0, 90.0]}, "volume_per_formula_unit_A3": {"r²SCAN+rVV10": 60.73, "PBEsol": 60.46, "LDA": 58.72}, "mean_polar_shift_of_Ti_along_a_b_c_A": {"r²SCAN+rVV10": [0.0, 0.0, 0.106], "PBEsol": [0.0, 0.0, 0.109], "LDA": [0.0, 0.0, 0.095]}, "polarisation_of_the_ions'_shifts_by_formal_charges_uC_per_cm2": {"r²SCAN+rVV10": 11.9, "PBEsol": 12.3, "LDA": 10.8}, "mean_angle_at_the_anions_that_join_octahedra_deg": {"r²SCAN+rVV10": 168.1, "PBEsol": 167.3, "LDA": 166.7}, "as_a_film": {"normal_along_a_b_c": [0.0, 0.0, 1.0], "mean_stress_in_the_plane_GPa": {"r²SCAN+rVV10": -4.4, "PBEsol": -3.9, "LDA": -4.4}, "energy_over_the_stress-free_cell_meV_per_formula_unit": {"r²SCAN+rVV10": 22.2, "PBEsol": 19.4, "LDA": 20.7}}, "what_explains_them_in_r²SCAN+rVV10": {"by_element": {"Sr": {"mean_bond_A": 2.712, "shortest_bond_A": 2.545, "coordination": 10.5, "largest_shift_A": 0.13, "mean_PBEsol_born_charge_along_a_b_c_e": [2.48, 2.48, 2.65]}, "Zr": {"mean_bond_A": 2.063, "shortest_bond_A": 2.051, "coordination": 6.0, "largest_shift_A": 0.03, "mean_PBEsol_born_charge_along_a_b_c_e": [6.5, 6.5, 6.35]}, "Ti": {"mean_bond_A": 1.937, "shortest_bond_A": 1.846, "coordination": 5.7, "largest_shift_A": 0.16, "mean_PBEsol_born_charge_along_a_b_c_e": [6.94, 6.94, 5.87]}, "O": {"largest_shift_A": 0.44, "mean_PBEsol_born_charge_along_a_b_c_e": [-3.1, -3.1, -2.88]}}, "framework's_bonds": {"ideal": 24, "lost": 0, "new": 0}, "valence_edge": {"over_the_mean_potential_at_the_oxygen_cores_eV": 122.01, "elements'_shares": {"O": 0.97}}, "conduction_edge": {"over_the_mean_potential_at_the_oxygen_cores_eV": 124.53, "elements'_shares": {"Ti": 0.96}}}, "changes": {"from": "perovskite SrTiO₃ with 1 Zr for Ti in 4 formula units, as a (001) film at 0% biaxial strain", "1000 over the static permittivity normal to the film": {"r²SCAN+rVV10": 4.2, "PBEsol": 3.9, "LDA": 7.0, "methods_agree_on_the_sign": "yes"}, "1000 over the mean static permittivity": {"r²SCAN+rVV10": -1.1, "PBEsol": -5.1, "LDA": 2.8, "methods_agree_on_the_sign": "no"}, "the permittivity between fields of ±1 MV/cm normal to the film": {"r²SCAN+rVV10": -10.5, "PBEsol": -9.7, "LDA": -27.9, "methods_agree_on_the_sign": "yes"}, "the gap, in eV": {"r²SCAN+rVV10": -0.19, "PBEsol": -0.25, "LDA": -0.07, "HSE06": -0.18, "dielectric-dependent hybrid": -0.22, "methods_agree_on_the_sign": "yes"}}, "r²SCAN+rVV10_structure": {"cell_A": [[3.874, 3.874, 0.0], [3.874, -3.874, 0.0], [0.0, 0.0, -8.093]], "fractional_positions": {"Sr": "0.0000 0.0000 0.4877; 0.0000 0.0000 0.0065; 0.5000 0.5000 0.4877; 0.5000 0.5000 0.0065", "Zr": "0.0000 0.5000 0.7494", "Ti": "0.0000 0.5000 0.2496; 0.5000 0.0000 0.7342; 0.5000 0.0000 0.2373", "O": "0.0000 0.5000 0.4933; 0.0000 0.5000 0.0103; 0.3144 0.2966 0.7533; 0.5000 0.0000 0.5032; 0.2308 0.2305 0.2530; 0.5000 0.0000 0.0093; 0.2034 0.8144 0.7533; 0.2695 0.7308 0.2530; 0.7966 0.1856 0.7533; 0.6856 0.7034 0.7533; 0.7305 0.2692 0.2530; 0.7692 0.7695 0.2530"}}, "notes_on_the_results": {"doubts": ["The dopants have one of several orientations to the film, the same at every strain. In the stress-free cell, PBEsol's permittivity is 52.5 normal to this plane, and 52.5 to 111 over the planes that are equivalent without dopants or distortions.", "In r²SCAN+rVV10, PBEsol and the LDA the cell is polar, so its permittivity may be a frozen ferroelectric's, and far from that at room temperature."]}, "run_times": ["a search with the learned potential PET-MAD, 2 runs (20 atoms): 54 to 127 s each on 16 vCPUs (AMD EPYC, Intel Xeon).", "PBEsol relaxation in VASP, 6 runs (20 atoms): 106 to 1,094 s each on 16 vCPUs (AMD EPYC, Intel Xeon).", "PBEsol forces on displaced atoms in VASP, 9 runs (20 atoms): 739 to 1,440 s each on 16 vCPUs (AMD EPYC).", "r²SCAN+rVV10 relaxation in VASP, 3 runs (20 atoms): 583 to 1,253 s each on 16 vCPUs (AMD EPYC, Intel Xeon).", "PBEsol permittivity and Born charges by perturbation theory in VASP, 3 runs (20 atoms): 532 to 682 s each on 16 vCPUs (AMD EPYC).", "r²SCAN+rVV10 forces on displaced atoms in VASP, 13 runs (20 atoms): 485 to 1,072 s each on 16 vCPUs (AMD EPYC).", "r²SCAN+rVV10 relaxation under constant forces in VASP, 2 runs (20 atoms): 702 to 1,047 s each on 16 vCPUs (AMD EPYC).", "r²SCAN+rVV10 levels on a fine mesh in VASP (20 atoms): 318 s on 16 vCPUs (AMD EPYC).", "PBEsol relaxation under constant forces in VASP, 2 runs (20 atoms): 213 to 263 s each on 16 vCPUs (AMD EPYC).", "PBEsol levels on a fine mesh in VASP, 3 runs (20 atoms): 162 to 244 s each on 16 vCPUs (AMD EPYC).", "LDA relaxation in VASP, 2 runs (20 atoms): 191 to 567 s each on 16 vCPUs (AMD EPYC).", "LDA forces on displaced atoms in VASP, 5 runs (20 atoms): 131 to 700 s each on 16 vCPUs (AMD EPYC, Intel Xeon).", "LDA permittivity and Born charges by perturbation theory in VASP (20 atoms): 497 s on 16 vCPUs (Intel Xeon).", "LDA relaxation under constant forces in VASP, 2 runs (20 atoms): 222 to 245 s each on 16 vCPUs (AMD EPYC).", "LDA levels on a fine mesh in VASP (20 atoms): 239 s on 16 vCPUs (AMD EPYC).", "HSE06 single point in VASP, 2 runs (20 atoms): 342 to 494 s each on 32 vCPUs (AMD EPYC, Intel Xeon).", "dielectric-dependent hybrid single point in VASP (20 atoms): 439 s on 32 vCPUs (AMD EPYC)."]}